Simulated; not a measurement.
{"reaction": "[InF3]2 → 2 InF3", "what": "Splitting the dimer of indium trifluoride, in the gas", "about": "Each species is calculated as one uncharged molecule in vacuum, in its lowest form found, whatever its form in a real solid, liquid or vapour. Molecules are chosen to fill series, and some have never been made.", "series": ["Splitting the dimer of MF3, in the gas", "Splitting the dimer of InZ3, in the gas"], "method": {"program": "The DFT code, in Gaussian basis sets, with all electrons and scalar relativity (X2C).", "structures": "Shapes, conformers and spins were searched with the learned potential OrbMol-v2. The lowest few of each spin were then relaxed in PBE0-D3(BJ), which also gave the harmonic vibrations. That used x2c-TZVPPall on C and H, and the energies' basis on other atoms.", "energies": "Single points on those structures, each with a search for lower electronic states, in x2c-TZVPPall (quadruple zeta from K on) with added diffuse functions, and with no counterpoise correction. Open shells are unrestricted, and so is a singlet where that lowers it. Each species has the spin that is lowest in ωB97M-V, which is the main method. ωB97M(2) is a double hybrid.", "CCSD(T)": "On restricted Hartree–Fock orbitals, in x2c-TZVPPall, plus MP2's change on going to x2c-QZVPPall with added diffuse functions. Hf to Hg instead have cc-pwCVTZ-PP and cc-pwCVQZ-PP, with core potentials. The valence is correlated, with any shells just under it, and the rest is frozen. It isn't extrapolated to a complete basis.", "thermal_terms": "An ideal gas at 1 bar, of rigid rotors with PBE0-D3(BJ)'s unscaled harmonic vibrations. The entropy of modes under about 100 cm⁻¹ is damped by Grimme's formula. Only one conformer counts, so entropies and free energies of floppy molecules are rough. All the methods share these terms, and the spin–orbit shift.", "charges_and_bond_orders": "Intrinsic charges and spin populations come from the DFT code's own form of intrinsic atomic orbitals, and bond orders are Wiberg–Mayer indices in similar orbitals.", "spin_orbit_coupling": "Its shift is that of self-consistent two-component PBE0, in a triple-zeta basis with spin–orbit core potentials on heavy atoms. A light degenerate radical has its first-order lowering instead, and a free F, Cl or Br atom has its hydride's shift plus that lowering (an atom's from the DFT code's built-in PBE atom)."}, "check_against_measurements": "On 20 measured enthalpies of splitting dimers (halides of Li, Na, K, Al, Ga, In, Sn and Fe, and Al2Me6), ωB97M-V is off by a mean of 5 kJ/mol (3.1%), and passes the marks that were set beforehand. Its changes between like molecules are 14% off, and 28 of the 28 clear ones have the right sign. The other methods' mean errors are PBE0-D3(BJ) 3.7%, r²SCAN-D4 3.7%, ωB97M(2) 2.9%, CCSD(T) 1.5% on 12. CCSD(T)'s leaves out 2 cases with a free Cu atom or opposed spins, withheld by a rule made after this check showed that such values can be far off.", "check_of_the_search": "Of 139 random reactions that were searched again, with 2.5 times the effort and other random starts, 0 of 263 species and 2 of 32 saddles came out over 4 kJ/mol lower. The largest fall in a barrier was 41 kJ/mol (13%). The reaction enthalpies moved by a mean of 0.1 kJ/mol (0.04%). That leaves out 1 whose repeat hadn't ended.", "products_less_reactants": {"enthalpy_at_298_K_kJ_per_mol": {"ωB97M-V": 198.9, "PBE0-D3(BJ)": 187.6, "r²SCAN-D4": 201.8, "ωB97M(2)": 199.4, "CCSD(T)": 203.1}, "agreement": "The 5 values agree on its sign. They span 16 kJ/mol, or 8% of ωB97M-V's.", "its_parts_kJ_per_mol": {"ωB97M-V electronic energy": 204.2, "spin–orbit shift": -0.2, "PBE0-D3(BJ) zero-point energy": -4.5, "heating to 298 K": -0.6}, "PBE0-D3(BJ)_entropy_at_298_K_J_per_mol_K": 166, "ωB97M-V_Gibbs_energy_at_1_bar_kJ_per_mol": {"298 K": 149, "500 K": 114, "700 K": 78}, "D3(BJ)_dispersion's_part_of_PBE0's_value_kJ_per_mol": 6.9}, "ceilings_on_the_rate": {"method": "A rough ceiling, as no path was searched: the equilibrium constant, times the rate at which the two products would rejoin if every collision of hard spheres 5 Å across did so, and at most kT/h. A barrier to rejoining, a change of spin or the need to line up makes the real rate lower, perhaps by powers of ten. It's the forward rate alone, in the high-pressure limit, so a small molecule at a reactor's pressure can be far slower, and a surface far faster. The rates aren't checked against measurements, and an error of 10 kJ/mol changes one 8-fold at 300 °C. The methods share their entropies, whose error can be tenfold too, and isn't in the spread.", "200 °C": {"log10_of_the_rate_per_s": {"ωB97M-V": -3.7, "PBE0-D3(BJ)": -2.5, "r²SCAN-D4": -4.1, "ωB97M(2)": -3.8, "CCSD(T)": -4.2}, "spread_across_methods_in_powers_of_ten": 1.7, "in_ωB97M-V": {"set_by": "the products' parting", "ΔH_kJ_per_mol": 196, "log10_of_the_prefactor_of_exp(−ΔH/RT)_per_s": 17.9}}, "300 °C": {"log10_of_the_rate_per_s": {"ωB97M-V": 0.1, "PBE0-D3(BJ)": 1.1, "r²SCAN-D4": -0.2, "ωB97M(2)": 0.1, "CCSD(T)": -0.3}, "spread_across_methods_in_powers_of_ten": 1.4, "in_ωB97M-V": {"set_by": "the products' parting", "ΔH_kJ_per_mol": 195, "log10_of_the_prefactor_of_exp(−ΔH/RT)_per_s": 17.8}}, "400 °C": {"log10_of_the_rate_per_s": {"ωB97M-V": 2.8, "PBE0-D3(BJ)": 3.7, "r²SCAN-D4": 2.6, "ωB97M(2)": 2.8, "CCSD(T)": 2.5}, "spread_across_methods_in_powers_of_ten": 1.2, "in_ωB97M-V": {"set_by": "the products' parting", "ΔH_kJ_per_mol": 193, "log10_of_the_prefactor_of_exp(−ΔH/RT)_per_s": 17.8}}}, "species": [{"species": "[InF3]2", "name": "indium trifluoride dimer", "formula": "F6In2", "spin": "singlet", "starts_relaxed": {"by the learned potential": 40, "by DFT, until clearly higher": 4}, "in_PBE0-D3(BJ)": {"bonds_to_the_centre": [{"ligand": "F", "count": 2, "binds": "bridging", "distances_Å": {"In–F": [2.096, 2.097]}, "sum_of_those_bonds'_orders": 0.71, "ligand's_intrinsic_charge_e": -0.56}, {"ligand": "F", "count": 4, "distances_Å": {"In–F": 1.913}, "bond_order": 0.69, "relaxed_force_constant_N_per_m": 381, "ligand's_intrinsic_charge_e": -0.57}], "angles_degrees": {"F–In–F": [76, 109, 130]}, "distance_between_the_centres_Å": 3.302, "bond_order_between_the_centres": 0.0, "centre's_charge_e": {"intrinsic": 1.7, "Bader": 2.12}, "dipole_moment_D": 0.01, "highest_filled_level_eV": -11.41, "orbital_gap_eV": 7.75, "zero_point_energy_kJ_per_mol": 31.6, "entropy_at_298_K_J_per_mol_K": 451, "strongest_harmonic_infrared_bands_[cm⁻¹,km/mol]": [[112, 80], [381, 94], [451, 236], [607, 54], [658, 190]], "atoms_Å": "In 0.000 0.000 0.000; F 0.770 -0.726 -1.810; F -1.842 0.462 -0.232; F 0.878 -0.874 1.458; In 1.973 0.843 -2.510; F 1.203 1.568 -0.700; F 1.094 1.712 -3.970; F 3.816 0.384 -2.276"}}, {"species": "InF3", "name": "indium trifluoride", "formula": "F3In", "spin": "singlet", "starts_relaxed": {"by the learned potential": 16, "by DFT, until clearly higher": 3}, "in_PBE0-D3(BJ)": {"bonds_to_the_centre": [{"ligand": "F", "count": 3, "distances_Å": {"In–F": 1.919}, "bond_order": 0.68, "relaxed_force_constant_N_per_m": 374, "ligand's_intrinsic_charge_e": -0.58}], "angles_degrees": {"F–In–F": [120]}, "centre's_charge_e": {"intrinsic": 1.74, "Bader": 2.08}, "dipole_moment_D": 0.02, "highest_filled_level_eV": -11.18, "orbital_gap_eV": 7.74, "zero_point_energy_kJ_per_mol": 13.5, "entropy_at_298_K_J_per_mol_K": 309, "strongest_harmonic_infrared_bands_[cm⁻¹,km/mol]": [[123, 62], [143, 54], [636, 203]], "atoms_Å": "In 0.000 0.000 0.000; F 0.510 -1.172 -1.431; F -0.026 1.899 -0.272; F -0.483 -0.725 1.710"}}], "notes_on_the_results": {"remarks": ["The dimer is bridged by 2 F."]}, "run_times": ["search over shapes, conformers and spins, with the learned potential OrbMol-v2, 2 runs (4 to 8 atoms): 17 to 69 s each on 4 vCPUs (AMD EPYC).", "PBE0-D3(BJ) relaxations and vibrations, in the DFT code (8 atoms): 673 s on 8 vCPUs (AMD EPYC).", "single points in four functionals, with PBE0's charges and bond orders, in the DFT code (8 atoms): 99 s on 8 vCPUs (AMD EPYC).", "PBE0-D3(BJ) relaxations and vibrations, in the DFT code (4 atoms): 76 s on 4 vCPUs (AMD EPYC).", "single points in four functionals, with PBE0's charges and bond orders, in the DFT code (4 atoms): 35 s on 4 vCPUs (AMD EPYC).", "PBE0 single points without and with spin–orbit coupling, in the DFT code, 2 runs (4 to 8 atoms): 7 to 11 s each on 4 vCPUs (AMD EPYC).", "CCSD(T) in a triple-zeta basis, and MP2 in a quadruple-zeta one, in the DFT code (8 atoms): 161 s on 16 vCPUs (AMD EPYC).", "CCSD(T) in a triple-zeta basis, and MP2 in a quadruple-zeta one, in the DFT code (4 atoms): 13 s on 8 vCPUs (AMD EPYC)."]}